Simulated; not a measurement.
{"formula": "Y2O2(O2)", "space_group": "C2/m", "property": "point defect", "of": {"defect": "F on O's site", "site": ["O", "4i", 0.1477, 0, 0.8546]}, "method": {"name": "r²SCAN supercell at one k-point, searched from several starting structures in PBEsol, corrected for its size, and set against HSE06's band edges", "program": "VASP 6.6.1, with our DFT code for the band edges and the permittivity, and pydefect 0.10.1 for the correction", "known_error": "Twenty donors' levels were 0.15 eV from measured ones on average, but the seven deeper than 0.1 eV were 0.4 off and the worst 1.4; formation energies were 0.5 eV off for Schottky and Frenkel pairs, nearly all in halides, and a like calculation of neutral oxygen vacancies was 0.8 eV off."}, "notes": ["Charges from +1 to −1 were calculated, in a supercell of 66 atoms whose images lie 9.6 Å apart. There, at one mean-value k-point, away from Γ, VASP relaxed eleven defect structures with PBEsol, and then, with r²SCAN, the best at each charge that the defect held. A relaxation stops, often at its first step in the second functional, once it is predicted to gain under 4 meV more in the first or 8 meV in the second, and that gain is counted. One that runs out of steps may have up to 50 meV left. The size correction (after Kumagai and Oba) uses a static permittivity of 10.9 to 12.3 by axis. Of two sites it is on the one that is lowest at a charge of +1, by 0.58 eV in PBEsol. Its other charges were started only there, and on another site its levels may differ.", "Only the nearest neighbours are listed, so longer bonds may be left out.", "The remaining notes are on the crystal's structure and ground state.", "The gap in r²SCAN is typically 20 to 30% too narrow, by our tests."], "caution": "Some of these results are doubtful; see the notes after them.", "structure": {"cell": {"a": 6.697, "b": 3.751, "c": 6.188, "beta": 96.79}, "sites": [["Y", "4i", 0.1875, 0, 0.2294], ["O", "4i", 0.1477, 0, 0.8546], ["O", "4i", 0.4104, 0, 0.559]], "relaxed_in": "r²SCAN", "starting_structure": "a calculated one from the Open Quantum Materials Database"}, "values": {"stable_charges": null, "transition_levels": null, "formation_energy_with_fermi_level_at_valence_band_top_eV": null, "formation_energy_with_fermi_level_in_mid_gap_eV": null}, "ground_state": {"method": "r²SCAN", "program": "our DFT code", "energy_above_hull_meV_per_atom": 1, "magnetic_order": "none"}, "notes_on_the_results": {"notes": ["The band edges are HSE06's, by our DFT code, 5.7 eV apart. Aligned by the mean electrostatic potential, HSE06's valence-band top lies 0.85 eV below r²SCAN's, and its conduction-band bottom 0.55 eV above r²SCAN's, whose gap is 4.35 eV with the supercell's settings. Unless it is said below, a deep level stays put while those edges move, so its depth changes by that edge's shift.", "The defect's levels aren't settled, since at a charge of −1 a run didn't finish or didn't settle.", "The study goes on without counting those runs of the defect, so none of the numbers below is settled. As the Fermi level rises through the gap, the defect's charge goes from +1 to 0, then −1. (+1/0) lies 2.29 eV above the valence-band top and 3.45 eV below the conduction-band bottom. (0/−1) lies 2.52 eV above the valence-band top and 3.22 eV below the conduction-band bottom. A missing state could only deepen the donor level.", "At a charge of +1, it has 4 Y at 2.35 to 2.47 Å and 6 O at 2.62 to 2.84 Å, where O had 4 Y at 2.24 to 2.30 Å and 6 O at 2.68 to 2.95 Å. At a charge of 0, with one unpaired electron and 88% of the atoms' spin on two O, it has 4 Y at 2.29 to 2.43 Å and 4 O at 2.44 to 2.79 Å, where O had 4 Y at 2.24 to 2.30 Å and 3 O at 2.68 to 2.84 Å. At a charge of −1, it has 4 Y at 2.21 to 2.47 Å and 2 O at 2.40 to 2.49 Å, where O had 4 Y at 2.24 to 2.30 Å and 1 O at 2.68 Å, and one O atom has moved 0.9 Å off its site.", "Formation energy, not settled: 1.29 eV with the Fermi level in mid-gap (−0.66 eV at the valence-band top and −1.59 eV at the conduction-band bottom), with chemical potentials, counted from the elements at 0 K, of −2.96 eV for F and −0.02 eV for O, in equilibrium with solid Y₂O₃ from the Materials Project and solid YOF from the Materials Project. By these energies the crystal can't form from O₂ at 1000 K and 1 bar (−1.10 eV for O), so the growth that needs the least of that gas is taken, whether or not it is the best. Where the energy is below zero, the defect would form until it had moved the Fermi level.", "At a charge of 0 the defect can capture an electron from the conduction-band bottom, which frees 3.22 eV. Its luminescence isn't settled, since its levels aren't, so these numbers are only for information. The atoms then move, by 5.0 amu^½ Å in mass-weighted distance, and give 1.51 eV to phonons, so the emission peaks at 1.71 eV. Of that relaxation, 0.34 eV is the correction for the cell's size, mostly for the ions' polarisation beyond it. The motion and its forces are only those within the cell. By the forces that set off that motion, the phonons' mean energy is 66 meV, and so the Huang–Rhys factor is 23. That makes the band 0.74 eV wide at half its height in the cold, and 0.80 eV at 300 K. The two states' parabolas cross 0.49 eV up, which is the classical barrier to capture without light. Any error in HSE06's gap passes into these energies.", "At a charge of −1 at least one starting structure didn't settle, or rearranged the whole cell, and is left out."]}, "run_times": {"this_property": ["Our DFT code, r²SCAN single point (6 atoms, 120 k-points): 5 s on 4 vCPUs (AMD EPYC).", "Our DFT code, HSE06 single point with band energies (6 atoms, 75 k-points, bands at 10 k-points): 27 s on 16 vCPUs (AMD EPYC).", "Our DFT code, r²SCAN single point with band energies (6 atoms, 240 k-points, bands at 4 k-points): 6 s on 4 vCPUs (AMD EPYC).", "Our DFT code, r²SCAN DFPT Γ-point phonons, permittivity and Born charges with their ground state (6 atoms, 120 k-points, further k-points of its own for the field's response): 9 s on 16 vCPUs (AMD EPYC).", "pydefect, finite-size charge corrections, 11 runs: 2 to 3 s each on 4 vCPUs, summing to 23 s.", "Its runs, timed or not, include those on the perfect crystal, and any on an element, but not those behind its hull of competing phases."]}}